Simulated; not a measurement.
{"material": "amorphous Hf₀.₈Ba₀.₂O₁.₈ on GaN", "family": "amorphous insulators on GaN and silicon carbide", "design": {"channel": "GaN", "host": "Hf", "guest": "Ba", "share": 0.2, "nitrogen": 0}, "what": "one cell of amorphous Hf₀.₈Ba₀.₂O₁.₈", "formula": "Ba7Hf28O63", "method": "Quenched from the melt with the learned potential PET-MAD, which also gave the vibrations, and relaxed with its cell in r²SCAN (our DFT code). The gap with vibrations is from one snapshot, so its difference from the gap at rest is noisy. A gap is at Γ. It passes over one filled level for every 20 anions, and up to as many empty ones that are spread over fewer than ten atoms. The optical permittivity is from r²SCAN in VASP.", "check_against_measurements": {"summary": "Barriers for holes were compared with 18 photoemission values from three groups, mostly of simple oxides on GaN. A change of insulator within one group's values was 0.63 eV off, against 1.03 eV for predicting no change, but among the metal oxides alone it was hardly better than predicting no change. Barriers for electrons failed the same check (1.6 eV off, no better than no change), and oxynitrides, the interface's own dipole and the other properties are unchecked.", "properties": {"barrier for holes": {"bar": "missed, with an error in a change of 0.63 eV, where 0.5 was allowed and predicting no change gives 1.03", "least_change_taken_as_resolved": "0.65 eV"}}, "failed": {"barrier for electrons": "an error in a change of 1.63 eV, against a bar of 0.50 and 1.60 for predicting no change"}}, "known_limit": "Against 12 measured cases on GaN and SiC, ten of this method's conduction edges were within about 0.8 eV, as often high as low. MgO's was about 3 eV too low, and that of an oxide of Al and Ti 1.5 eV too high. So a change in the barrier for electrons between insulators was no better than predicting none.", "caveats": ["By our own rule, a cell is partly crystallised if its cations' strongest Bragg peak is over half a perfect crystal's. Glassy ones have 0.15 to 0.4 of it, and some lie between.", "The hybrid's gaps of these glasses can miss those of real films by about 2 eV either way. Silica's is 9.9 eV against a measured 8.9 (Afanas'ev and Stesmans, 2000), and MgO's barriers on GaN are 2.3 eV for holes and 0.1 for electrons, against a measured 1.2 and 2.8 (Supardan and colleagues, 2019)."], "quench_ps": 13.8, "partly_crystallised": false, "density_g_cm3": 7.869, "optical_permittivity_zz": 3.735, "gap_ev": {"r2scan": 4.612, "hse06": 5.602, "dielectric_dependent_pbe0": 6.509, "dielectric_dependent_pbe0_with_vibrations": 6.233}, "cations": {"Ba": {"anions_around": 6.0, "median_bond_angstrom": 2.742}, "Hf": {"anions_around": 6.071, "median_bond_angstrom": 2.095}}, "largest_force_left_ev_angstrom": 0.03, "structure_from_learned_potential": {"lattice_angstrom": [[11.391, 0.0, 0.0], [0.0, 11.391, 0.0], [0.0, 0.0, 11.391]], "sites_fractional": [["O", 0.6024, 0.6014, 0.0575], ["Hf", 0.4838, 0.1119, 0.6868], ["O", 0.0202, 0.1327, 0.3012], ["O", 0.8191, 0.2326, 0.4305], ["Hf", 0.5913, 0.5715, 0.2364], ["Hf", 0.9599, 0.0025, 0.8674], ["O", 0.6704, 0.8221, 0.6164], ["Hf", 0.321, 0.5943, 0.6122], ["O", 0.5347, 0.019, 0.8431], ["O", 0.4216, 0.3244, 0.9723], ["Hf", 0.8291, 0.8645, 0.5501], ["O", 0.4874, 0.7686, 0.9516], ["O", 0.9016, 0.7198, 0.4734], ["O", 0.0772, 0.7199, 0.1654], ["O", 0.273, 0.129, 0.3558], ["Hf", 0.4127, 0.3706, 0.1419], ["Hf", 0.1038, 0.1116, 0.4587], ["Hf", 0.8695, 0.6825, 0.863], ["O", 0.4454, 0.1989, 0.159], ["Hf", 0.3208, 0.0663, 0.1794], ["O", 0.949, 0.0062, 0.4833], ["O", 0.4825, 0.672, 0.6772], ["Hf", 0.6026, 0.921, 0.2804], ["Ba", 0.8834, 0.3354, 0.9822], ["O", 0.3168, 0.1968, 0.767], ["O", 0.7781, 0.9735, 0.9188], ["O", 0.9473, 0.1751, 0.8063], ["O", 0.6304, 0.9391, 0.0948], ["O", 0.7821, 0.5302, 0.834], ["Hf", 0.4185, 0.6118, 0.9748], ["O", 0.9959, 0.813, 0.8522], ["O", 0.419, 0.446, 0.6356], ["Ba", 0.2739, 0.7269, 0.2693], ["O", 0.8873, 0.968, 0.203], ["O", 0.397, 0.9649, 0.639], ["O", 0.265, 0.3802, 0.2248], ["O", 0.0869, 0.9317, 0.9993], ["O", 0.703, 0.5395, 0.6046], ["O", 0.6895, 0.7521, 0.8391], ["Hf", 0.5238, 0.7509, 0.5235], ["Hf", 0.1301, 0.4987, 0.8211], ["Hf", 0.8466, 0.3608, 0.3076], ["Ba", 0.3887, 0.3417, 0.4328], ["O", 0.4524, 0.1512, 0.5171], ["O", 0.9345, 0.4509, 0.4573], ["O", 0.3428, 0.7353, 0.5062], ["Hf", 0.6502, 0.7721, 0.0288], ["O", 0.4231, 0.9537, 0.2711], ["Hf", 0.3728, 0.0059, 0.4616], ["Hf", 0.1266, 0.2082, 0.769], ["O", 0.1201, 0.03, 0.7815], ["O", 0.374, 0.0452, 0.014], ["O", 0.5142, 0.5101, 0.8519], ["O", 0.1661, 0.1618, 0.1219], ["O", 0.6798, 0.0745, 0.2606], ["O", 0.9963, 0.4937, 0.6761], ["O", 0.1355, 0.2962, 0.4117], ["Hf", 0.6843, 0.9363, 0.7722], ["Ba", 0.7981, 0.2353, 0.6529], ["O", 0.753, 0.5043, 0.2674], ["O", 0.5382, 0.6382, 0.3932], ["O", 0.6667, 0.1894, 0.0057], ["Ba", 0.879, 0.7154, 0.2504], ["O", 0.404, 0.5619, 0.1433], ["O", 0.1912, 0.9434, 0.2126], ["O", 0.8562, 0.9544, 0.7063], ["O", 0.877, 0.7168, 0.6849], ["Ba", 0.1022, 0.8306, 0.6416], ["Hf", 0.391, 0.3678, 0.7924], ["O", 0.8263, 0.7359, 0.0256], ["O", 0.0207, 0.595, 0.9265], ["O", 0.989, 0.391, 0.2063], ["O", 0.2148, 0.5183, 0.4896], ["O", 0.2009, 0.9765, 0.5043], ["Hf", 0.6312, 0.5944, 0.7582], ["O", 0.2028, 0.3856, 0.6932], ["Hf", 0.5011, 0.1625, 0.9651], ["O", 0.7532, 0.916, 0.3984], ["Hf", 0.0493, 0.0212, 0.1449], ["O", 0.2621, 0.7149, 0.9857], ["O", 0.2949, 0.4978, 0.8866], ["O", 0.6442, 0.7556, 0.2186], ["O", 0.9331, 0.1009, 0.0221], ["O", 0.5317, 0.407, 0.2618], ["Hf", 0.8688, 0.5766, 0.5773], ["Hf", 0.0934, 0.4056, 0.545], ["Hf", 0.8398, 0.077, 0.3451], ["Hf", 0.7613, 0.0693, 0.0868], ["O", 0.0673, 0.22, 0.6006], ["Ba", 0.3262, 0.9063, 0.8566], ["O", 0.5236, 0.9047, 0.4456], ["O", 0.1999, 0.6447, 0.7223], ["O", 0.653, 0.0688, 0.6563], ["O", 0.5338, 0.253, 0.7911], ["Hf", 0.122, 0.2872, 0.2374], ["O", 0.8236, 0.2232, 0.197], ["Hf", 0.096, 0.7501, 0.0017], ["O", 0.0937, 0.3397, 0.8893]]}, "structure_after_r2scan": {"lattice_angstrom": [[11.183, 0.241, -0.244], [0.241, 11.068, -0.193], [-0.244, -0.193, 11.891]], "sites_fractional": [["O", 0.6108, 0.5848, 0.0662], ["Hf", 0.4862, 0.117, 0.6884], ["O", 0.0236, 0.1215, 0.3165], ["O", 0.8486, 0.2156, 0.4468], ["Hf", 0.5974, 0.5756, 0.2393], ["Hf", 0.9587, 0.0029, 0.8812], ["O", 0.653, 0.8317, 0.6095], ["Hf", 0.3202, 0.6173, 0.612], ["O", 0.531, 0.0181, 0.8338], ["O", 0.4301, 0.3429, 0.9742], ["Hf", 0.8109, 0.86, 0.5464], ["O", 0.4966, 0.7541, 0.9483], ["O", 0.8686, 0.7038, 0.4708], ["O", 0.0815, 0.697, 0.1566], ["O", 0.3034, 0.1294, 0.317], ["Hf", 0.4205, 0.3638, 0.1503], ["Hf", 0.0375, 0.1274, 0.486], ["Hf", 0.8721, 0.6818, 0.8416], ["O", 0.4304, 0.1822, 0.1321], ["Hf", 0.3181, 0.036, 0.1565], ["O", 0.927, 0.9846, 0.4863], ["O", 0.4742, 0.7098, 0.669], ["Hf", 0.5903, 0.9032, 0.2616], ["Ba", 0.9481, 0.3356, 0.0186], ["O", 0.3474, 0.1938, 0.803], ["O", 0.7801, 0.9758, 0.917], ["O", 0.9608, 0.1841, 0.8354], ["O", 0.6432, 0.9235, 0.0874], ["O", 0.7929, 0.534, 0.7655], ["Hf", 0.4301, 0.6008, 0.9823], ["O", 0.9981, 0.8112, 0.85], ["O", 0.4435, 0.4823, 0.6517], ["Ba", 0.2834, 0.7234, 0.265], ["O", 0.8796, 0.9587, 0.213], ["O", 0.4148, 0.9584, 0.611], ["O", 0.2851, 0.3773, 0.25], ["O", 0.0681, 0.929, 0.0131], ["O", 0.6803, 0.5321, 0.5764], ["O", 0.6887, 0.7497, 0.8271], ["Hf", 0.4951, 0.8013, 0.5171], ["Hf", 0.1416, 0.5073, 0.8124], ["Hf", 0.8611, 0.3524, 0.3244], ["Ba", 0.444, 0.3784, 0.4506], ["O", 0.4091, 0.1858, 0.5431], ["O", 0.9385, 0.4424, 0.4752], ["O", 0.3194, 0.7489, 0.5014], ["Hf", 0.6632, 0.7533, 0.0238], ["O", 0.4272, 0.8959, 0.1893], ["Hf", 0.3412, 0.0462, 0.4639], ["Hf", 0.1325, 0.2056, 0.7806], ["O", 0.1265, 0.0247, 0.7922], ["O", 0.3419, 0.0322, 0.9906], ["O", 0.5356, 0.5138, 0.8525], ["O", 0.151, 0.1626, 0.1308], ["O", 0.6552, 0.0686, 0.252], ["O", 0.0154, 0.509, 0.6764], ["O", 0.1479, 0.2699, 0.4456], ["Hf", 0.6888, 0.9345, 0.7728], ["Ba", 0.7901, 0.2472, 0.6844], ["O", 0.7631, 0.5, 0.2803], ["O", 0.5285, 0.6807, 0.3747], ["O", 0.6357, 0.1782, 0.0032], ["Ba", 0.8953, 0.7035, 0.2576], ["O", 0.4127, 0.5564, 0.1469], ["O", 0.1852, 0.9346, 0.2122], ["O", 0.857, 0.9612, 0.7112], ["O", 0.8758, 0.7291, 0.6728], ["Ba", 0.0866, 0.8492, 0.644], ["Hf", 0.4106, 0.3797, 0.7923], ["O", 0.8379, 0.7141, 0.0074], ["O", 0.0257, 0.5889, 0.9167], ["O", 0.0096, 0.3706, 0.244], ["O", 0.2288, 0.5094, 0.501], ["O", 0.1772, 0.0179, 0.5158], ["Hf", 0.6087, 0.5908, 0.7266], ["O", 0.2258, 0.3755, 0.699], ["Hf", 0.4627, 0.1555, 0.9598], ["O", 0.7245, 0.9139, 0.3987], ["Hf", 0.036, 0.0243, 0.1592], ["O", 0.2665, 0.7154, 0.9935], ["O", 0.3098, 0.5171, 0.8724], ["O", 0.6701, 0.7436, 0.2074], ["O", 0.9174, 0.1055, 0.0376], ["O", 0.5472, 0.3992, 0.2629], ["Hf", 0.8541, 0.5693, 0.5844], ["Hf", 0.1069, 0.4047, 0.5581], ["Hf", 0.8142, 0.0642, 0.341], ["Hf", 0.744, 0.073, 0.0869], ["O", 0.0427, 0.2361, 0.6306], ["Ba", 0.3385, 0.8761, 0.8362], ["O", 0.4731, 0.934, 0.4019], ["O", 0.2034, 0.6634, 0.7223], ["O", 0.6526, 0.0693, 0.6564], ["O", 0.5539, 0.2779, 0.7429], ["Hf", 0.1598, 0.2626, 0.275], ["O", 0.8114, 0.2134, 0.2204], ["Hf", 0.0949, 0.7442, 0.0052], ["O", 0.1213, 0.3483, 0.8895]]}, "run_times": ["r²SCAN and HSE06 on the channel's crystal in our DFT code (4 atoms): 11 s on 16 vCPUs (Intel Xeon).", "melt, quench and vibrations of the glass with PET-MAD, 6 runs (98 atoms): 853 to 956 s each on 4 vCPUs (Intel Xeon).", "r²SCAN relaxation of the glass in our DFT code, 6 runs (98 atoms): 169 to 1,075 s each on 16 vCPUs (AMD EPYC, Intel Xeon).", "levels of the glass in our DFT code, once with HSE06 and twice with dielectric-dependent PBE0, 6 runs (98 atoms): 490 to 875 s each on 16 vCPUs (AMD EPYC, Intel Xeon).", "melt and quench of the insulator on the channel with PET-MAD, 10 runs (275 atoms): 776 to 3,564 s each on 16 vCPUs (AMD EPYC, Intel Xeon).", "r²SCAN relaxation of the stack in our DFT code, 10 runs (365 atoms): 426 to 1,045 s each on 16 vCPUs (AMD EPYC, Intel Xeon)."]}